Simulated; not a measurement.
{"formula": "GeAs4Se7", "space_group": "P-3m1", "property": "vacancy", "of": {"defect": "Ge vacancy", "charge": 0}, "method": {"name": "r²SCAN+rVV10 supercell, relaxed in a fixed cell", "program": "dft", "known_error": "In 25 pure metals the vacancy's energy was 0.3 eV from the measured one on average and up to 1.1 eV off, and five vacancies other than O's in compounds with a gap were 0.2 to 1.1 eV too low; no alloy or metallic compound was checked, and of magnetic compounds only two oxides, whose O vacancies were 0.3 and 0.9 eV too high."}, "notes": ["Only the neutral defect was calculated, though in a crystal with a gap a charged one may cost less."], "caution": "The crystal's structure or ground state is in some doubt; see the notes after the results.", "structure": {"cell": {"a": 3.799, "c": 21.958}, "sites": [["Ge", "1a", 0, 0, 0], ["As", "2d", "1/3", "2/3", 0.1562], ["As", "2d", "1/3", "2/3", 0.4207], ["Se", "1b", 0, 0, 0.5], ["Se", "2c", 0, 0, 0.2211], ["Se", "2d", "1/3", "2/3", 0.6451], ["Se", "2d", "1/3", "2/3", 0.9245]], "relaxed_in": "r²SCAN+rVV10", "starting_structure": "a calculated one from the Alexandria database"}, "values": {"formation_energy_with_its_atom_put_in_its_element_eV": null, "element_as": null, "change_of_net_moment_muB": null}, "ground_state": {"method": "r²SCAN+rVV10", "program": "dft", "energy_above_hull_meV_per_atom": 59, "magnetic_order": "none"}, "notes_on_the_results": {"notes": ["Its energy isn't settled. The crystal itself has a lower form, into which the defect lets it relax. With the atom put back, the supercell of 84 atoms relaxes to 3 meV per atom under the crystal, or 0.22 eV in all. There As has moved furthest, by 0.40 Å, and to within 0.1 Å the space group is P1. In a supercell of 84 atoms that repeats every 10.1 Å, the calculation gave 0.14 eV for the vacancy, against Ge (space group Fd-3m). The vacancy is set against the supercell relaxed without it, which lies 0.22 eV under the undistorted crystal. A lone vacancy's energy in this crystal may be very different, so nothing here counts as a value. A learned potential (PET-OMat) gave DFT its first guess. Two further starting structures for DFT had a new bond between two of the vacancy's anions. One of those gave the lowest form, though those anions moved apart again. Its lead over the other forms may include the crystal's own gain.", "The remaining notes are on the crystal's structure and ground state.", "At its size, the gap in r²SCAN+rVV10 is typically 20 to 40% too narrow, by our tests, and can be under half the real one."]}, "run_times": {"this_property": ["The learned potential PET-OMat, relaxations of a supercell with a vacancy (83 atoms, 1 defect position): 45 s on 16 vCPUs (AMD EPYC).", "r²SCAN+rVV10 relaxation in a fixed cell, 5 runs (9 k-points): from 2.4 min (83 atoms, 10 steps) to 8.1 min (83 atoms, 19 steps) on 16 vCPUs (Intel Xeon), summing to 27 min.", "r²SCAN+rVV10 single point, 12 runs: from 69 s (83 atoms, 9 k-points) to 3.4 min (84 atoms, 24 k-points) on 16 vCPUs, summing to 29 min.", "r²SCAN+rVV10 single point, 2 runs (12 atoms): 22 s (63 k-points) and 45 s (168 k-points) on 4 vCPUs (Intel Xeon).", "Together these used 15 vCPU-hours.", "Its runs, timed or not, include those on the perfect crystal, but not any shared ones behind its element's energy."]}}